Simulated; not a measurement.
{"formula": "K3Lu(PO4)2", "space_group": "P2_1/m", "property": "phonon spectrum", "method": {"name": "harmonic phonons by finite displacements in r²SCAN", "program": "The DFT code for the forces and phonopy 4.13 for the interpolation, with our own scripts for the force constants and sums", "known_error": "In our tests of r²SCAN on insulators without moments, the highest optical frequency at Γ, without any longitudinal shift, was typically 1.3% from the measured one (91 crystals) and the entropy at 298 K 1.2% (62), with nine in ten within about 6 and 4%, but one soft polar mode was 30% too low."}, "notes": ["The force constants are from frozen waves at 8 distinct wavevectors, on a superlattice that is at least 11 Å across.", "The LO–TO splitting is from Born charges and ε∞ found by perturbation theory with r²SCAN.", "The optical frequencies at Γ are without the shift of the longitudinal modes.", "The sums over the modes are given whether or not the crystal survives to each temperature, and leave out anharmonicity and thermal expansion.", "An instability between the calculated wavevectors could be missed, as could a weak one to a uniform strain.", "The Debye temperature is that of a Debye spectrum with the same mean frequency, and can lie far from the usual one, which rests on the sound waves.", "The dispersion's lines are in the reciprocal axes of the conventional cell, and run from Γ up to the wave that doubles the primitive cell. A point with * is interpolated, which is least sure for the lowest branches, and can make a real mode imaginary. At ζ = 0 the longitudinal modes have their shift for that direction.", "Wavevectors q are in the reciprocal axes of the conventional cell.", "The remaining notes are on the crystal's structure and ground state.", "The gap in r²SCAN is typically 20 to 30% too narrow, by our tests."], "structure": {"cell": {"a": 7.679, "b": 5.605, "c": 9.391, "beta": 92.07}, "sites": [["K", "2e", 0.0012, 0.25, 0.2048], ["K", "2e", 0.2801, 0.25, 0.9223], ["K", "2e", 0.8128, 0.25, 0.5775], ["Lu", "2e", 0.5246, 0.25, 0.2657], ["P", "2e", 0.2825, 0.25, 0.571], ["P", "2e", 0.7275, 0.25, 0.9021], ["O", "2e", 0.1232, 0.25, 0.4705], ["O", "2e", 0.4482, 0.25, 0.4835], ["O", "2e", 0.6645, 0.25, 0.0571], ["O", "2e", 0.9257, 0.25, 0.8994], ["O", "4f", 0.2828, 0.0262, 0.6693], ["O", "4f", 0.3454, 0.5241, 0.1749]], "relaxed_in": "r²SCAN", "starting_structure": "a calculated one from the Materials Project"}, "values": {"has_imaginary_modes": false, "highest_frequency_cm-1": 1159, "optical_frequencies_at_gamma_cm-1": [60, 72, 74, 81, 82, 86, 88, 91, 98, 100, 105, 113, 118, 122, 131, 135, 140, 143, 147, 148, 149, 153, 157, 162, 167, 172, 172, 175, 178, 179, 183, 187, 193, 194, 194, 207, 208, 208, 214, 233, 238, 244, 253, 265, 287, 390, 394, 401, 403, 412, 436, 438, 446, 534, 542, 554, 562, 563, 565, 576, 580, 580, 582, 605, 608, 949, 955, 957, 957, 968, 977, 978, 978, 991, 1003, 1028, 1077, 1079, 1101, 1128, 1132], "highest_longitudinal_frequency_at_gamma_cm-1": 1159, "frequencies_at_zone_boundary_cm-1": {"q = (1/2, 0, 0)": [41, 43, 62, 63, 64, 80, 82, 86, 86, 86, 88, 97, 107, 109, 117, 118, 124, 131, 139, 140, 147, 148, 149, 150, 151, 159, 160, 165, 167, 172, 180, 185, 186, 188, 188, 191, 194, 194, 200, 211, 218, 219, 233, 241, 247, 250, 286, 289, 391, 392, 405, 405, 411, 433, 440, 440, 539, 543, 557, 561, 562, 563, 577, 578, 578, 581, 612, 614, 950, 953, 957, 957, 971, 978, 978, 978, 991, 1005, 1032, 1083, 1089, 1124, 1139, 1154], "q = (0, 0, 1/2)": [43, 50, 51, 58, 60, 72, 80, 81, 87, 89, 100, 100, 104, 106, 115, 118, 123, 124, 131, 137, 139, 141, 151, 155, 156, 157, 164, 165, 169, 171, 172, 173, 178, 181, 188, 191, 195, 199, 201, 206, 209, 229, 243, 252, 253, 263, 284, 293, 390, 396, 401, 402, 413, 436, 438, 446, 532, 544, 554, 562, 565, 576, 578, 580, 580, 583, 605, 608, 957, 957, 957, 960, 968, 974, 977, 978, 989, 1026, 1067, 1077, 1098, 1109, 1128, 1140], "q = (1/2, 0, 1/2)": [52, 52, 55, 60, 68, 75, 82, 86, 86, 89, 93, 99, 105, 115, 121, 124, 126, 126, 128, 142, 146, 148, 150, 151, 154, 155, 158, 163, 165, 166, 180, 180, 182, 187, 188, 191, 195, 197, 200, 203, 211, 232, 241, 247, 250, 258, 274, 286, 392, 394, 405, 406, 411, 433, 437, 439, 538, 538, 557, 562, 562, 571, 577, 578, 578, 581, 612, 615, 955, 956, 957, 957, 970, 973, 977, 978, 989, 1026, 1049, 1051, 1099, 1126, 1139, 1144], "q = (0, 1/2, 1/2)": [57, 57, 64, 64, 82, 82, 93, 93, 97, 97, 105, 105, 119, 119, 121, 121, 129, 129, 137, 137, 142, 142, 151, 151, 161, 161, 172, 172, 173, 173, 180, 180, 187, 187, 195, 195, 198, 198, 213, 213, 218, 218, 229, 229, 264, 264, 274, 274, 388, 388, 409, 409, 428, 428, 436, 436, 536, 536, 560, 560, 565, 565, 582, 582, 589, 589, 604, 604, 948, 948, 966, 966, 970, 970, 987, 987, 1014, 1014, 1083, 1083, 1103, 1103, 1111, 1111], "q = (0, 1/2, 0)": [59, 59, 65, 65, 80, 80, 86, 86, 102, 102, 109, 109, 120, 120, 125, 125, 128, 128, 135, 135, 146, 146, 151, 151, 158, 158, 169, 169, 177, 177, 185, 185, 188, 188, 192, 192, 197, 197, 210, 210, 215, 215, 230, 230, 264, 264, 272, 272, 388, 388, 410, 410, 428, 428, 436, 436, 536, 536, 561, 561, 566, 566, 579, 579, 590, 590, 604, 604, 947, 947, 967, 967, 973, 973, 986, 986, 1018, 1018, 1081, 1081, 1104, 1104, 1108, 1108], "q = (1/2, 1/2, 1/2)": [67, 67, 72, 72, 86, 86, 89, 89, 97, 97, 115, 115, 117, 117, 126, 126, 128, 128, 140, 140, 144, 144, 155, 155, 158, 158, 167, 167, 175, 175, 177, 177, 187, 187, 194, 194, 200, 200, 209, 209, 211, 211, 231, 231, 261, 261, 276, 276, 390, 390, 410, 410, 430, 430, 436, 436, 535, 535, 559, 559, 564, 564, 578, 578, 589, 589, 607, 607, 947, 947, 966, 966, 970, 970, 989, 989, 1013, 1013, 1072, 1072, 1103, 1103, 1120, 1120], "q = (1/2, 1/2, 0)": [69, 69, 71, 71, 78, 78, 88, 88, 105, 105, 112, 112, 124, 124, 124, 124, 129, 129, 138, 138, 147, 147, 152, 152, 163, 163, 168, 168, 174, 174, 177, 177, 187, 187, 195, 195, 201, 201, 207, 207, 214, 214, 226, 226, 262, 262, 274, 274, 390, 390, 410, 410, 429, 429, 436, 436, 535, 535, 559, 559, 567, 567, 576, 576, 588, 588, 606, 606, 947, 947, 967, 967, 972, 972, 989, 989, 1015, 1015, 1076, 1076, 1098, 1098, 1119, 1119]}, "dispersion_cm-1": {"(ζ, 0, 0)": {"ζ = 0": [0, 0, 0, 60, 72, 74, 82, 82, 86, 88, 91, 98, 105, 105, 113, 119, 122, 131, 135, 143, 147, 148, 149, 153, 155, 157, 165, 167, 172, 175, 178, 178, 179, 183, 187, 193, 194, 203, 207, 208, 214, 224, 233, 244, 245, 253, 286, 287, 390, 394, 401, 403, 412, 436, 439, 446, 541, 542, 554, 562, 563, 565, 575, 580, 580, 582, 608, 616, 950, 955, 957, 957, 970, 977, 978, 978, 991, 1005, 1028, 1078, 1101, 1124, 1132, 1156], "ζ = 1/4*": [27, 28, 42, 63, 67, 78, 80, 85, 86, 87, 94, 95, 104, 110, 114, 116, 125, 131, 133, 143, 145, 148, 151, 153, 156, 156, 161, 162, 171, 174, 179, 181, 184, 185, 187, 192, 192, 201, 203, 210, 215, 222, 232, 244, 245, 252, 286, 288, 391, 392, 403, 404, 412, 435, 439, 443, 540, 543, 556, 561, 563, 564, 576, 579, 579, 582, 610, 616, 950, 954, 957, 957, 970, 978, 978, 978, 991, 1005, 1030, 1080, 1095, 1124, 1136, 1156], "ζ = 1/2": [41, 43, 62, 63, 64, 80, 82, 86, 86, 86, 88, 97, 107, 109, 117, 118, 124, 131, 139, 140, 147, 148, 149, 150, 151, 159, 160, 165, 167, 172, 180, 185, 186, 188, 188, 191, 194, 194, 200, 211, 218, 219, 233, 241, 247, 250, 286, 289, 391, 392, 405, 405, 411, 433, 440, 440, 539, 543, 557, 561, 562, 563, 577, 578, 578, 581, 612, 614, 950, 953, 957, 957, 971, 978, 978, 978, 991, 1005, 1032, 1083, 1089, 1124, 1139, 1154]}, "(0, ζ, 0)": {"ζ = 0": [0, 0, 0, 60, 72, 74, 81, 82, 88, 89, 93, 98, 100, 105, 113, 118, 122, 131, 135, 140, 145, 147, 148, 149, 153, 157, 162, 167, 172, 172, 178, 179, 180, 187, 193, 193, 194, 207, 208, 208, 214, 215, 233, 238, 253, 265, 287, 293, 391, 394, 401, 410, 412, 436, 438, 446, 534, 542, 557, 562, 563, 565, 580, 580, 580, 582, 605, 608, 949, 955, 957, 968, 969, 977, 978, 991, 1003, 1028, 1077, 1079, 1081, 1101, 1128, 1132], "ζ = 1/4*": [37, 52, 58, 68, 72, 81, 82, 84, 92, 98, 100, 105, 112, 112, 118, 121, 128, 128, 135, 138, 140, 146, 147, 154, 155, 160, 163, 168, 169, 177, 182, 184, 189, 191, 192, 195, 196, 198, 202, 209, 211, 221, 230, 230, 256, 268, 277, 285, 390, 391, 402, 414, 418, 434, 437, 440, 533, 541, 559, 561, 563, 568, 576, 581, 586, 587, 604, 607, 945, 953, 962, 968, 971, 976, 983, 988, 1009, 1024, 1077, 1086, 1086, 1100, 1118, 1124], "ζ = 1/2": [59, 59, 65, 65, 80, 80, 86, 86, 102, 102, 109, 109, 120, 120, 125, 125, 128, 128, 135, 135, 146, 146, 151, 151, 158, 158, 169, 169, 177, 177, 185, 185, 188, 188, 192, 192, 197, 197, 210, 210, 215, 215, 230, 230, 264, 264, 272, 272, 388, 388, 410, 410, 428, 428, 436, 436, 536, 536, 561, 561, 566, 566, 579, 579, 590, 590, 604, 604, 947, 947, 967, 967, 973, 973, 986, 986, 1018, 1018, 1081, 1081, 1104, 1104, 1108, 1108]}, "(0, 0, ζ)": {"ζ = 0": [0, 0, 0, 60, 72, 74, 81, 82, 86, 88, 91, 98, 100, 105, 113, 118, 122, 131, 135, 140, 143, 147, 149, 152, 153, 157, 162, 167, 172, 172, 175, 178, 181, 183, 187, 193, 194, 194, 207, 208, 214, 233, 233, 244, 253, 256, 287, 303, 390, 395, 401, 403, 412, 436, 438, 446, 534, 542, 554, 562, 565, 575, 578, 580, 580, 582, 606, 608, 955, 957, 957, 958, 968, 977, 978, 978, 991, 1028, 1066, 1077, 1101, 1102, 1132, 1140], "ζ = 1/4*": [24, 29, 43, 62, 68, 75, 79, 80, 81, 87, 94, 96, 102, 110, 114, 118, 124, 131, 131, 138, 141, 144, 150, 153, 157, 159, 162, 166, 167, 172, 174, 175, 180, 181, 188, 191, 195, 196, 204, 207, 210, 229, 244, 249, 253, 257, 286, 299, 390, 395, 401, 403, 413, 436, 438, 446, 533, 543, 554, 562, 565, 576, 578, 580, 580, 582, 605, 608, 957, 957, 957, 958, 968, 976, 977, 978, 990, 1027, 1067, 1077, 1099, 1106, 1130, 1140], "ζ = 1/2": [43, 50, 51, 58, 60, 72, 80, 81, 87, 89, 100, 100, 104, 106, 115, 118, 123, 124, 131, 137, 139, 141, 151, 155, 156, 157, 164, 165, 169, 171, 172, 173, 178, 181, 188, 191, 195, 199, 201, 206, 209, 229, 243, 252, 253, 263, 284, 293, 390, 396, 401, 402, 413, 436, 438, 446, 532, 544, 554, 562, 565, 576, 578, 580, 580, 583, 605, 608, 957, 957, 957, 960, 968, 974, 977, 978, 989, 1026, 1067, 1077, 1098, 1109, 1128, 1140]}}, "density_of_states": {"bin_width_cm-1": 100, "percent_of_modes": [12, 32, 12, 2, 7, 12, 2, 0, 0, 10, 5, 4]}, "mean_frequency_cm-1": 405, "mean_frequency_by_element_cm-1": {"K": 135, "Lu": 134, "P": 644, "O": 480}, "debye_temperature_of_the_mean_frequency_K": 776, "widest_gap_cm-1": 329, "branch_groups": [{"branches": 48, "range_cm-1": [0, 304], "kinetic_energy_percent": {"O": 42, "K": 37, "Lu": 12}}, {"branches": 8, "range_cm-1": [388, 446], "kinetic_energy_percent": {"O": 99}}, {"branches": 2, "range_cm-1": [532, 544], "kinetic_energy_percent": {"O": 75, "P": 25}}, {"branches": 8, "range_cm-1": [554, 590], "kinetic_energy_percent": {"O": 72, "P": 28}}, {"branches": 2, "range_cm-1": [604, 616], "kinetic_energy_percent": {"O": 75, "P": 24}}, {"branches": 16, "range_cm-1": [945, 1159], "kinetic_energy_percent": {"O": 69, "P": 31}}], "zero_point_energy_meV_per_atom": 75.2, "vibrational_free_energy_meV_per_atom": {"50 K": 75, "100 K": 73, "200 K": 61, "298 K": 41, "600 K": -52, "1000 K": -229}, "vibrational_entropy_J_per_K_mol_atoms": {"50 K": 2.0, "100 K": 6.9, "200 K": 15.6, "298 K": 22.2, "600 K": 36.4, "1000 K": 48.2}, "isochoric_heat_capacity_J_per_K_mol_atoms": {"50 K": 4.4, "100 K": 9.8, "200 K": 15.1, "298 K": 18.1, "600 K": 22.3, "1000 K": 23.8}, "isochoric_specific_heat_at_298_K_J_per_g_K": 0.524, "mean_on_site_force_constant_N_per_m": {"K": 48, "Lu": 256, "P": 1009, "O": 320}, "rms_displacement_along_one_axis_at_298_K_Å": {"K": 0.125, "Lu": 0.076, "P": 0.076, "O": 0.114}, "rms_displacement_along_one_axis_at_0_K_Å": {"K": 0.06, "Lu": 0.031, "P": 0.041, "O": 0.063}, "rms_displacement_by_axis_at_298_K_Å": {"K": {"a": 0.139, "b": 0.129, "c": 0.106}, "Lu": {"a": 0.085, "b": 0.069, "c": 0.072}, "P": {"a": 0.085, "b": 0.071, "c": 0.071}, "O": {"a": 0.123, "b": 0.109, "c": 0.107}}}, "ground_state": {"method": "r²SCAN", "program": "dft", "energy_above_hull_meV_per_atom": 0, "magnetic_order": "none"}, "notes_on_the_results": {"notes": ["The zone's boundary is listed only where a wave doubles the cell. The softest mode there has 46% of its kinetic energy on Lu, 28% on O, 14% on K and 13% on P, and moves the atoms mostly along b. O moves furthest."]}, "run_times": {"this_property": ["r²SCAN single point (28 atoms, 32 k-points): 34 s on 4 vCPUs (AMD EPYC).", "r²SCAN single point, 214 runs: from 7 s (28 atoms, 32 k-points) to 30 s (56 atoms, 16 k-points) on 16 vCPUs (AMD EPYC), summing to 70 min.", "r²SCAN DFPT permittivity and Born charges with their ground state (28 atoms, 24 k-points, further k-points of its own for the field's response): 23 s on 16 vCPUs (AMD EPYC).", "phonopy, phonon spectrum and thermal properties from given force constants (28 atoms): 7 s on 4 vCPUs (AMD EPYC).", "phonopy, phonon density of states from given force constants (28 atoms): 3 s on 4 vCPUs (AMD EPYC).", "phonopy, phonon dispersion from given force constants (28 atoms): 2 s on 4 vCPUs (AMD EPYC).", "Together these used 19 vCPU-hours."]}}